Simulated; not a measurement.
{"formula": "Sc6IrO12", "space_group": "R-3", "property": "electric field gradients and quadrupole couplings", "method": {"name": "r²SCAN", "program": "dft", "known_error": "These runs use the DFT code's usual PAW data, as the ground state did."}, "notes": ["The gradients are for atoms at rest. Vzz is the tensor's principal value of largest size. A coupling is the size of eQVzz/h, for the isotope's tabulated quadrupole moment Q (Stone, IAEA, INDC(NDS)-0833, 2021). A site's number counts its element's sites in the structure's order.", "Spin–orbit coupling is left out, which can move the gradients at and beside Ir. In our tests it moved some heavy elements' by next to nothing, and Bi's in Bi₂Se₃ by over half.", "The gradients are those of the magnetic state, whose order, uneven filling of the orbitals or slight distortion can give a site a gradient or an asymmetry that the structure's symmetry forbids. Where it makes a site's atoms differ, the largest is given. An NQR line leaves out the hyperfine field of that order, which would split it.", "The gradient at Ir depends on how its open d shell is filled, which spin–orbit coupling, left out here, can change. In our tests on four salts of Fe with nearly degenerate d orbitals, the splittings were mostly 1.6 to 3 times too large.", "The remaining notes are on the crystal's structure and ground state.", "With spin–orbit coupling a gap in r²SCAN is usually too narrow, so it needn't be nearer the real one than the gap without.", "The magnetic orders were compared without spin–orbit coupling, which is strong on Ir, and can change which is lowest.", "r²SCAN can choose the wrong magnetic order, or give one to a crystal that really has none."], "caution": "The crystal's structure or ground state is in some doubt; see the notes after the results.", "values": {"sites": {"Sc": {"Vzz_1e21_V_per_m2": -5.63, "asymmetry": 0.48, "isotope": "45Sc", "quadrupole_coupling_size_MHz": 30.0, "highest_NQR_line_MHz": 6.27}, "Ir": {"Vzz_1e21_V_per_m2": 8.2, "asymmetry": 0.02, "Vzz_axis": "along c", "isotope": "191Ir", "quadrupole_coupling_size_MHz": 162, "highest_NQR_line_MHz": 80.9}, "O1": {"Vzz_1e21_V_per_m2": 7.03, "asymmetry": 0.21, "isotope": "17O", "quadrupole_coupling_size_MHz": 4.35, "highest_NQR_line_MHz": 1.29}, "O2": {"Vzz_1e21_V_per_m2": 1.98, "asymmetry": 0.68, "isotope": "17O", "quadrupole_coupling_size_MHz": 1.22, "highest_NQR_line_MHz": 0.342}}}, "structure": {"cell": {"a": 9.237, "c": 8.721}, "sites": [["Sc", "18f", 0.0343, 0.2498, 0.64], ["Ir", "3a", 0, 0, 0], ["O", "18f", 0.0271, 0.188, 0.8815], ["O", "18f", 0.0252, 0.2177, 0.3953]], "relaxed_in": "r²SCAN", "starting_structure": "a calculated one from the Alexandria database"}, "ground_state": {"method": "r²SCAN", "program": "dft", "energy_above_hull_meV_per_atom": 4, "magnetic_order": "antiferromagnetic"}, "notes_on_the_results": {"notes": ["By Löwdin's projections in the DFT code, Ir's d orbitals hold 6.49 electrons, and dxy + dx²−y² − (dxz + dyz)/2 − dz² is −0.05, with z along the axis of Vzz. These counts move charge from anions to cations, so they compare only between sites with like neighbours, and to about 0.03 electron. A positive imbalance makes Vzz more positive, but uneven p orbitals, which aren't counted, often outweigh it.", "The gradient at Ir is less sure than the known error says.", "The remaining notes are on the crystal's structure and ground state.", "The ground state's band edges weren't searched for again with spin–orbit coupling, so its gap with that may be too wide.", "Without a U, the gap in r²SCAN of a compound with moments on an open d shell can be several times too narrow."]}, "run_times": {"this_property": ["r²SCAN single point with electric field gradients (38 atoms, 80 k-points, spin-polarised): 54 s on 16 vCPUs (Intel Xeon).", "r²SCAN single point (38 atoms, 80 k-points, spin-polarised): 99 s on 16 vCPUs (AMD EPYC).", "Together these used 41 vCPU-minutes."]}}